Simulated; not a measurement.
{"material": "amorphous SiO₂/largely crystalline HfO₂ with an oxide layer of 75% Nb and 25% Ta", "family": "dipole layers between amorphous silica and largely crystalline hafnia", "design": {"dopant": "Ta", "codopant": "Nb", "share": 75}, "added_cations_1e14_per_cm2": {"Nb": 5.44, "Ta": 1.81}, "method": "Learned potentials made this structure. NEP89 quenched the two films, and PET-MAD relaxed them, and then, with every mass set to 25 u, melted the middle of the stack at 5000 K, held it at 3200 K for 4.5 ps, cooled it to 1400 K in 9 ps and then to 100 K, and relaxed it. r²SCAN at 500 eV (PAW, Γ point, dipole correction) then relaxed it for up to 12 steps, towards 0.12 eV/Å. Atoms tagged 0 stayed where the potentials put them, and those tagged 2 moved as one body. The undoped stacks' and crystalline oxides' values were calculated beforehand in the DFT code, with the same PAW files. A threshold shift is the vacuum step of a blank, which is the same stack with a layer of HfO₂, less this stack's.", "check_against_measurements": "This method missed its check: for six elements, differences between mean shifts were 0.32 V off, where 0.25 was allowed and predicting no change gives 0.44. That supports a large change's direction, and not its size. The other quantities are unchecked. No measured shift was compared for Nb.", "limits": "There is no silicon channel, gate metal or fixed charge, and the layer was put at the interface by hand. The potentials have no explicit long-range electrostatics. PET-MAD's energies favour large dipoles more than r²SCAN's do, so it probably exaggerates differences between layers. The slab's free faces can set its gap. The melt's height is fixed by an assumed volume for each oxide, which the added thickness mostly repeats.", "note": "This is one small glass. Its step scatters from glass to glass by 0.6 to 1.2 V, depending on the layer, so only the mean of many is a prediction. A state's shares are as the DFT code divides it among the atoms, and another division would give other shares.", "zero_of_the_shifts": "The blank only adds HfO₂ to HfO₂, which should shift nothing, yet its vacuum step lies 0.26 ± 0.05 V from that of the stack with no layer, for an unknown cause. So the zero of these shifts is unsure by about that much, and those from the blank were mostly more negative than the measured ones.", "threshold_shift_of_all_cells_V": {"mean": -0.292, "standard_error": 0.065, "cells": 128, "mean_from_the_stack_with_no_layer": -0.027}, "r2SCAN": {"vacuum_step_hafnia_less_silica_eV": -1.139, "slab_gap_eV": 3.113, "highest_filled_state_shares": {"O": 0.95, "Si": 0.0, "Hf": 0.05, "Nb": 0.0, "Ta": 0.0}, "lowest_empty_state_shares": {"O": 0.32, "Si": 0.0, "Hf": 0.03, "Nb": 0.58, "Ta": 0.07}, "threshold_shift_V": 0.255, "largest_force_left_eV_per_angstrom": 0.103, "dopants": {"Nb": {"effective_coordination_number": 4.39, "oxygen_bond_angstrom": 1.903, "share_of_its_oxygens_on_Si": 0.08, "share_of_its_oxygens_on_Hf": 0.48}, "Ta": {"effective_coordination_number": 5.05, "oxygen_bond_angstrom": 1.94, "share_of_its_oxygens_on_Si": 0.18, "share_of_its_oxygens_on_Hf": 0.18}}, "Si_O_Si_bridges": 46, "oxygens_on_one_Si": 4, "O_O_bonds": 0}, "structure_from_the_learned_potentials": {"cell_angstrom": [10.5, 10.5, 30.0], "elements": "O Si O O O O Si O O O Si O O Si O O Si Si Si O O Si O O O Si Si O Si O O O Si O O Si Si O O Si O Si O Si O O O O Si Si O O Si O O Si O O Si O O O O O O O Si O O O Si O O O Hf O O O O O Hf O O Hf O O Hf O O O Hf O O O Hf O O O Hf O Hf O O O O O O O O O O O Hf O O Hf Hf Hf O O Hf O O Hf Hf Hf Hf Hf Hf Hf O O O Hf Hf Hf O O O O O O Hf O O O O O O Nb O O Nb O O Ta Nb O O O O Nb Ta O O O O Nb O O O Nb", "tags": "0100100010110011011101001011001101001001100010000001001000010111011011111122122211121122122121122121112221121222221121222221212221111111211112121111111111111111111111111111", "positions_angstrom": [[7.891, 5.193, 6.476], [9.232, 1.952, 10.764], [6.822, 0.282, 8.205], [1.609, 0.13, 8.156], [2.051, 1.614, 10.382], [0.536, 1.276, 6.034], [8.693, 3.921, 7.14], [8.406, 7.182, 8.177], [3.261, 9.456, 12.288], [0.491, 7.145, 8.069], [8.812, 4.712, 10.228], [7.826, 1.814, 9.993], [2.058, 3.404, 5.526], [9.74, 7.282, 9.116], [9.615, 6.109, 10.228], [7.118, 8.908, 10.011], [4.563, 2.6, 8.414], [2.069, 6.7, 11.14], [3.695, 4.834, 12.802], [7.301, 4.925, 10.692], [5.439, 8.671, 7.909], [10.192, 8.597, 11.629], [3.94, 5.146, 5.387], [1.858, 6.798, 5.796], [2.281, 5.498, 9.984], [4.308, 0.776, 6.086], [5.972, 5.73, 11.072], [0.708, 7.299, 11.763], [6.03, 9.64, 9.059], [7.02, 7.79, 6.003], [6.011, 9.661, 12.232], [4.232, 1.25, 11.934], [7.302, 1.797, 8.472], [9.975, 8.646, 9.993], [4.41, 7.724, 5.641], [0.564, 7.515, 6.473], [7.082, 8.563, 11.593], [9.622, 7.086, 5.845], [4.414, 2.258, 5.337], [3.294, 2.327, 11.158], [9.043, 1.166, 12.176], [1.221, 1.483, 8.958], [6.127, 2.892, 8.512], [3.434, 6.524, 6.123], [5.158, 4.838, 12.116], [3.928, 3.719, 7.46], [5.436, 10.142, 5.728], [4.317, 1.161, 7.677], [8.194, 6.815, 6.596], [3.628, 3.622, 5.871], [8.135, 2.38, 7.188], [2.832, 6.153, 12.435], [0.884, 2.815, 6.455], [3.536, 6.479, 7.733], [10.228, 1.401, 9.592], [1.424, 10.497, 6.534], [8.848, 4.271, 8.7], [2.868, 0.084, 5.798], [5.616, 8.594, 6.292], [9.522, 3.533, 11.088], [0.703, 9.109, 6.215], [6.427, 7.109, 11.804], [2.95, 3.476, 12.26], [4.797, 10.099, 10.01], [10.112, 3.799, 6.366], [4.095, 2.926, 9.903], [3.527, 6.398, 9.315], [1.507, 2.741, 7.971], [5.038, 6.008, 9.774], [8.618, 8.593, 12.188], [4.548, 10.189, 11.622], [3.016, 7.707, 10.205], [10.278, 3.411, 20.184], [1.776, 8.985, 19.8], [10.144, 0.654, 23.134], [8.397, 10.038, 22.847], [10.144, 0.889, 20.978], [6.645, 9.716, 24.658], [8.395, 7.314, 22.655], [8.392, 2.065, 22.647], [7.155, 7.43, 17.301], [3.192, 6.538, 20.96], [6.708, 3.436, 20.664], [4.894, 8.569, 24.236], [10.016, 6.124, 21.075], [8.511, 0.872, 18.981], [1.393, 8.57, 24.239], [1.393, 4.792, 22.849], [3.154, 0.861, 20.996], [4.893, 10.039, 22.844], [8.393, 3.316, 24.233], [8.784, 1.897, 15.249], [8.394, 4.79, 22.847], [8.658, 7.892, 15.987], [8.401, 7.421, 20.522], [3.145, 2.023, 24.603], [3.148, 7.274, 24.612], [4.873, 1.055, 18.915], [6.644, 5.903, 23.138], [8.474, 6.136, 18.814], [10.208, 9.996, 19.216], [10.381, 3.119, 17.268], [4.892, 4.791, 22.848], [6.64, 7.275, 24.607], [6.643, 2.024, 24.601], [3.692, 5.885, 17.044], [3.902, 5.108, 14.361], [4.89, 7.316, 22.652], [0.237, 8.508, 17.793], [4.892, 2.065, 22.647], [10.14, 2.022, 24.606], [1.393, 10.04, 22.846], [3.143, 0.654, 23.132], [1.39, 7.318, 22.657], [3.746, 9.111, 14.751], [6.566, 10.018, 19.395], [8.395, 8.568, 24.238], [8.448, 2.294, 20.497], [3.142, 9.716, 24.659], [1.39, 2.067, 22.649], [4.892, 3.316, 24.233], [10.145, 9.715, 24.663], [10.141, 7.273, 24.615], [1.255, 7.15, 20.507], [10.143, 5.906, 23.141], [1.431, 2.336, 20.597], [1.392, 3.318, 24.235], [6.646, 0.652, 23.131], [3.142, 5.906, 23.14], [3.118, 10.286, 19.275], [4.648, 9.091, 19.644], [8.278, 3.488, 18.626], [6.683, 0.909, 20.917], [6.71, 4.862, 19.084], [5.031, 7.356, 20.569], [4.873, 2.438, 20.491], [6.643, 4.464, 24.661], [6.67, 6.022, 20.98], [6.937, 10.128, 14.606], [6.906, 1.823, 17.141], [5.161, 3.587, 18.664], [10.143, 4.463, 24.663], [10.119, 4.808, 18.493], [3.142, 4.464, 24.663], [1.7, 0.577, 14.843], [10.017, 8.602, 20.628], [6.139, 9.315, 17.364], [3.102, 3.361, 20.517], [1.159, 5.823, 19.071], [10.446, 7.583, 16.264], [10.4, 5.813, 16.673], [6.654, 2.285, 13.411], [1.639, 1.067, 16.758], [2.609, 10.133, 17.259], [2.922, 2.341, 17.061], [5.048, 2.294, 17.114], [4.924, 5.598, 15.905], [5.77, 7.471, 15.684], [1.118, 8.19, 14.81], [8.181, 8.784, 18.815], [6.734, 8.644, 20.874], [8.859, 1.982, 17.171], [2.047, 9.519, 13.827], [6.694, 5.433, 16.97], [0.545, 9.654, 12.528], [10.177, 0.518, 17.114], [5.824, 6.789, 18.815], [5.42, 9.522, 15.55], [5.221, 3.616, 15.909], [1.345, 1.051, 18.97], [4.775, 0.708, 16.007], [7.859, 1.15, 13.754]]}, "structure_after_r2SCAN": {"cell_angstrom": [10.5, 10.5, 30.0], "elements": "O Si O O O O Si O O O Si O O Si O O Si Si Si O O Si O O O Si Si O Si O O O Si O O Si Si O O Si O Si O Si O O O O Si Si O O Si O O Si O O Si O O O O O O O Si O O O Si O O O Hf O O O O O Hf O O Hf O O Hf O O O Hf O O O Hf O O O Hf O Hf O O O O O O O O O O O Hf O O Hf Hf Hf O O Hf O O Hf Hf Hf Hf Hf Hf Hf O O O Hf Hf Hf O O O O O O Hf O O O O O O Nb O O Nb O O Ta Nb O O O O Nb Ta O O O O Nb O O O Nb", "tags": "0100100010110011011101001011001101001001100010000001001000010111011011111122122211121122122121122121112221121222221121222221212221111111211112121111111111111111111111111111", "positions_angstrom": [[7.891, 5.193, 6.476], [9.248, 1.907, 10.73], [6.822, 0.282, 8.205], [1.609, 0.13, 8.156], [2.029, 1.58, 10.392], [0.536, 1.276, 6.034], [8.693, 3.921, 7.14], [8.406, 7.182, 8.177], [3.371, 9.359, 12.259], [0.491, 7.145, 8.069], [8.824, 4.679, 10.235], [7.816, 1.813, 9.997], [2.058, 3.404, 5.526], [9.74, 7.282, 9.116], [9.588, 6.099, 10.219], [7.13, 8.881, 9.984], [4.563, 2.6, 8.414], [2.123, 6.58, 11.157], [3.717, 4.73, 12.841], [7.319, 4.871, 10.73], [5.439, 8.671, 7.909], [10.262, 8.493, 11.655], [3.94, 5.146, 5.387], [1.858, 6.798, 5.796], [2.345, 5.393, 9.997], [4.308, 0.776, 6.086], [5.985, 5.678, 11.077], [0.731, 7.148, 11.724], [6.03, 9.64, 9.059], [7.02, 7.79, 6.003], [6.094, 9.661, 12.207], [4.245, 1.219, 11.939], [7.302, 1.797, 8.472], [10.028, 8.617, 10.024], [4.41, 7.724, 5.641], [0.564, 7.515, 6.473], [7.115, 8.519, 11.559], [9.622, 7.086, 5.845], [4.414, 2.258, 5.337], [3.286, 2.275, 11.156], [9.176, 0.991, 12.057], [1.221, 1.483, 8.958], [6.127, 2.892, 8.512], [3.434, 6.524, 6.123], [5.174, 4.799, 12.138], [3.928, 3.719, 7.46], [5.436, 10.142, 5.728], [4.317, 1.161, 7.677], [8.194, 6.815, 6.596], [3.628, 3.622, 5.871], [8.135, 2.38, 7.188], [2.865, 6.07, 12.493], [0.884, 2.815, 6.455], [3.536, 6.479, 7.733], [10.208, 1.412, 9.511], [1.424, 10.497, 6.534], [8.848, 4.271, 8.7], [2.868, 0.084, 5.798], [5.616, 8.594, 6.292], [9.536, 3.487, 11.082], [0.703, 9.109, 6.215], [6.435, 7.079, 11.782], [2.94, 3.418, 12.255], [4.814, 10.099, 10.014], [10.112, 3.799, 6.366], [4.085, 2.881, 9.905], [3.558, 6.325, 9.312], [1.507, 2.741, 7.971], [5.073, 5.934, 9.757], [8.652, 8.554, 12.171], [4.611, 10.176, 11.627], [3.054, 7.609, 10.237], [10.678, 2.754, 20.062], [2.14, 8.377, 19.672], [10.544, -0.008, 23.004], [8.796, 9.376, 22.718], [10.522, 0.226, 20.859], [7.044, 9.054, 24.529], [8.795, 6.652, 22.526], [8.792, 1.402, 22.518], [7.506, 6.842, 17.162], [3.576, 5.9, 20.833], [7.171, 2.779, 20.502], [5.293, 7.906, 24.107], [10.424, 5.483, 20.957], [8.841, 0.208, 18.89], [1.793, 7.908, 24.11], [1.792, 4.129, 22.72], [3.537, 0.218, 20.857], [5.293, 9.376, 22.715], [8.793, 2.653, 24.104], [9.196, 1.214, 15.147], [8.794, 4.127, 22.718], [9.041, 7.199, 15.88], [8.789, 6.749, 20.39], [3.545, 1.361, 24.474], [3.548, 6.612, 24.482], [5.267, 0.423, 18.779], [7.044, 5.241, 23.009], [8.924, 5.436, 18.693], [10.617, 9.344, 19.116], [10.92, 2.306, 17.164], [5.291, 4.128, 22.719], [7.04, 6.613, 24.477], [7.042, 1.361, 24.472], [4.132, 5.28, 17.159], [3.948, 4.82, 14.414], [5.29, 6.653, 22.522], [0.579, 7.749, 17.748], [5.291, 1.402, 22.518], [10.54, 1.36, 24.477], [1.793, 9.377, 22.717], [3.543, -0.008, 23.003], [1.79, 6.655, 22.528], [3.999, 8.633, 14.631], [6.927, 9.354, 19.291], [8.795, 7.905, 24.108], [8.887, 1.639, 20.381], [3.542, 9.054, 24.53], [1.79, 1.404, 22.52], [5.292, 2.653, 24.104], [10.545, 9.052, 24.533], [10.541, 6.61, 24.486], [1.645, 6.508, 20.368], [10.543, 5.243, 23.012], [1.873, 1.728, 20.504], [1.792, 2.655, 24.106], [7.045, -0.01, 23.002], [3.542, 5.243, 23.011], [3.492, 9.659, 19.105], [4.997, 8.435, 19.525], [8.732, 2.822, 18.406], [7.033, 0.255, 20.808], [7.162, 4.228, 18.934], [5.42, 6.708, 20.442], [5.316, 1.775, 20.37], [7.042, 3.801, 24.532], [7.066, 5.351, 20.853], [7.238, 9.513, 14.513], [7.284, 1.214, 16.979], [5.601, 2.954, 18.546], [10.543, 3.8, 24.534], [10.567, 4.126, 18.309], [3.541, 3.801, 24.534], [1.976, 0.215, 14.836], [10.385, 7.945, 20.505], [6.488, 8.71, 17.248], [3.547, 2.726, 20.399], [1.564, 5.132, 18.964], [10.83, 6.916, 16.172], [10.86, 5.111, 16.509], [6.907, 1.742, 13.604], [1.913, 0.672, 16.761], [2.843, 9.625, 17.154], [3.34, 1.785, 17.067], [5.409, 1.726, 16.988], [5.212, 5.028, 15.871], [6.042, 6.89, 15.593], [1.382, 7.75, 14.762], [8.521, 8.103, 18.687], [7.109, 7.988, 20.767], [9.211, 1.266, 17.068], [2.265, 9.163, 13.844], [7.046, 4.835, 16.827], [0.638, 9.43, 12.646], [10.473, -0.219, 17.064], [6.288, 6.168, 18.718], [5.711, 8.926, 15.441], [5.452, 3.045, 15.746], [1.703, 0.462, 18.896], [5.125, 0.114, 15.947], [8.14, 0.591, 13.688]]}, "run_times": ["melt and quench of 2 cells with the learned potential PET-MAD, 64 runs (172 atoms): 2,526 to 6,703 s each on 4 vCPUs (AMD EPYC, Intel Xeon).", "r²SCAN relaxation, 128 runs (172 atoms): 105 to 1,336 s each on 16 vCPUs (AMD EPYC, Intel Xeon).", "HSE06 single point, 4 runs (172 atoms): 536 to 884 s each on 16 vCPUs (AMD EPYC)."]}